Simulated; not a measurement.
{"formula": "ScTaMn4", "space_group": "R3m", "property": "magnetocrystalline anisotropy and orbital moments", "method": {"name": "r²SCAN with spin–orbit coupling, in the projected form, by second variation, summed by tetrahedra, without the spins' canting", "program": "dft", "known_error": "On 20 ferromagnetic metals in our tests, given their measured structures and orders, it had the measured easy direction for 16 and the anisotropy constant within a factor of two for 10, but another order can reverse its sign. r²SCAN has no unique form for spins that can tilt. On 60 random magnets with small cells, in the DFT code but with smearing, older PAW data and coarser k-meshes, the spin–orbit part in its multicollinear form, which we trust less, differed from the projected form's by a median of 21%, and had the other sign for 6."}, "notes": ["The anisotropy field is 2K/M, the magnetic hardness is √(K/μ₀M²), and the bound on the energy product is for a coercivity as large as that field.", "With so heavy an element, second variation can be a third off a self-consistent result.", "The remaining notes are on the crystal's structure and ground state.", "The magnetic orders were compared without spin–orbit coupling, which is strong on Ta, and can change which is lowest.", "r²SCAN can give a metal moments that are too large, or that the real one lacks, and can choose the wrong order."], "structure": {"cell": {"a": 5.105, "c": 11.855}, "sites": [["Sc", "3a", 0, 0, 0], ["Ta", "3a", 0, 0, 0.2503], ["Mn", "3a", 0, 0, 0.6268], ["Mn", "9b", 0.1664, 0.8336, 0.4607]], "relaxed_in": "r²SCAN", "starting_structure": "a calculated one from the Alexandria database"}, "values": {"anisotropy_constant_MJ_per_m3": 3.4, "anisotropy_energy_meV_per_magnetic_atom": 0.47, "easy_axis": "c", "direction_is_clear_of_the_k_point_error": true, "anisotropy_field_T": 16, "magnetic_hardness_parameter": 3.8, "bound_on_the_energy_product_kJ_per_m3": 59, "spin_magnetisation_T": 0.54, "orbital_moments_μB": {"spins along c": {"Sc": -0.008, "Ta": -0.019, "Mn2": 0.006, "Mn1": 0.011}, "spins along a": {"Sc": -0.014, "Ta": -0.036, "Mn2": 0.008, "Mn1": 0.002}}}, "ground_state": {"method": "r²SCAN", "program": "dft", "energy_above_hull_meV_per_atom": 83, "magnetic_order": "ferrimagnetic"}, "notes_on_the_results": {"notes": ["In the calculated order, spins are opposed in all of the Mn1–Mn2 pairs at 2.46 Å and in none of the Mn2–Mn2 pairs at 2.55 Å. An element's sites are numbered as they come in the structure. The real crystal's pattern can be another.", "Spin–orbit coupling is added to the collinear state by second variation. In r²SCAN the spin moments within atomic spheres are Sc −0.28, Ta −0.72, Mn2 2.77, Mn1 −2.69 μB. The magnetic atoms are taken to be those of Mn2 and Mn1.", "The easy axis is c. Spins at right angles to it, along a, cost 0.47 meV per magnetic atom more, so K = 3.40 MJ/m³, to within about 0.13 from the k-points and how they are summed.", "In meV per magnetic atom, the energy along a less that along c is made of +0.55 from spin–orbit coupling in second variation with smearing, +0.02 from removing the smearing and −0.10 from the dipolar fields between the atoms (without a sample's shape). Half the change in each element's spin–orbit energy is Sc −0.02, Ta +0.59, Mn −0.04. That splits what two elements cause together equally between them, and would add up to the first part if second order were exact.", "Orbital moments are means over a site's atoms, projected on orthogonalised (Löwdin) atomic orbitals, in second variation, and positive where parallel to the atom's spin.", "The dipolar part is summed over the spin density of the run without spin–orbit coupling. It leaves out each atom's field on itself, taking an atom to be all the points that lie nearest to it.", "In its projected form, r²SCAN sees the spin density only along the direction that is being tested, so a tilt of the spins away from that direction has no exchange field. Symmetry lets the spins cant when they lie along some of these directions. The projected form leaves out the energy of that canting, which can exceed the whole anisotropy, and reverse its sign.", "The finest k-mesh has 4,096 points. The directions' energies are summed on it by tetrahedra, which have no smearing but converge more slowly with the k-mesh. The density, the spin and orbital moments and the elements' shares have a Gaussian smearing of 0.1 eV. The PAW data and the cutoff, of 528 eV, are the defaults of the DFT code.", "The anisotropy is for 0 K, and includes the dipolar energy. We haven't tested the orbital moments against measurements. The anisotropy belongs to the distorted crystal, and can be quite different in space group F-43m, with which the relaxation began.", "The remaining notes are on the crystal's structure and ground state.", "The crystal's relaxation began in space group F-43m with 6 atoms in the primitive cell, and didn't keep that symmetry."]}, "run_times": {"this_property": ["r²SCAN single point (6 atoms, 8×8×8 k-mesh, spin-polarised): 43 s on 4 vCPUs (Intel Xeon).", "NumPy and SciPy, dipolar sum over the spin density: 6 s on 4 vCPUs (Intel Xeon).", "r²SCAN single point with force-theorem magnetic anisotropy, continued from the converged state (6 atoms, 8×8×8 k-mesh, 16×16×16 k-mesh for the non-self-consistent bands, spin-polarised): 4.4 min on 4 vCPUs (Intel Xeon).", "Together these used 21 vCPU-minutes."]}}